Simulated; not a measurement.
{"formula": "K3SmAs2S8", "space_group": "C2/c", "property": "electric field gradients and quadrupole couplings", "method": {"name": "r²SCAN+rVV10", "program": "our DFT code", "known_error": "In our tests on 74 crystals, 83 quadrupole couplings of various elements lay typically 10% from the measured ones, and within 25% four times in five, though small ones can be far off."}, "notes": ["The gradients are for atoms at rest. Vzz is the tensor's principal value of largest size. A coupling is the size of eQVzz/h, for the isotope's tabulated quadrupole moment Q (Stone, IAEA, INDC(NDS)-0833, 2021). A site's number counts its element's sites in the structure's order.", "Any hyperfine field from the 4f moments of Sm is left out.", "The remaining notes are on the crystal's structure and ground state.", "Sm is calculated as trivalent, with its 4f electrons held in the core, so their moment and levels are left out. Its PAW file is pslibrary's, regenerated with an added f projector that was set by agreement with VASP.", "Sm's empty 4f level may really lie below the conduction band, and narrow the gap.", "The gap in r²SCAN+rVV10 is typically 20 to 30% too narrow, by our tests."], "structure": {"cell": {"a": 10.365, "b": 18.595, "c": 8.753, "beta": 116.46}, "sites": [["K", "4a", 0, 0, 0], ["K", "4e", 0, 0.2362, 0.25], ["K", "4e", 0, 0.4957, 0.25], ["Sm", "4e", 0, 0.7435, 0.25], ["As", "8f", 0.219, 0.3785, 0.1047], ["S", "8f", 0.0118, 0.3576, 0.5161], ["S", "8f", 0.1833, 0.1755, 0.6488], ["S", "8f", 0.2005, 0.1714, 0.0618], ["S", "8f", 0.2456, 0.0085, 0.872]], "relaxed_in": "r²SCAN+rVV10", "starting_structure": "a measured one from the Crystallography Open Database"}, "values": {"sites": {"K1": {"Vzz_1e21_V_per_m2": 2.69, "asymmetry": 0.49, "isotope": "39K", "quadrupole_coupling_size_MHz": 3.92, "highest_NQR_line_MHz": 2.04}, "K2": {"Vzz_1e21_V_per_m2": -0.48, "asymmetry": 0.16, "isotope": "39K", "quadrupole_coupling_size_MHz": 0.704, "highest_NQR_line_MHz": 0.353}, "K3": {"Vzz_1e21_V_per_m2": 1.83, "asymmetry": 0.35, "isotope": "39K", "quadrupole_coupling_size_MHz": 2.68, "highest_NQR_line_MHz": 1.36}, "Sm": {"Vzz_1e21_V_per_m2": null}, "As": {"Vzz_1e21_V_per_m2": -4.19, "asymmetry": 0.17, "Vzz_axis": "towards a neighbouring S", "isotope": "75As", "quadrupole_coupling_size_MHz": 31.5, "highest_NQR_line_MHz": 15.8}, "S1": {"Vzz_1e21_V_per_m2": 20.2, "asymmetry": 0.1, "isotope": "33S", "quadrupole_coupling_size_MHz": 33.9, "highest_NQR_line_MHz": 17.0}, "S2": {"Vzz_1e21_V_per_m2": 20.2, "asymmetry": 0.18, "isotope": "33S", "quadrupole_coupling_size_MHz": 33.8, "highest_NQR_line_MHz": 17.0}, "S3": {"Vzz_1e21_V_per_m2": 19.5, "asymmetry": 0.23, "isotope": "33S", "quadrupole_coupling_size_MHz": 32.8, "highest_NQR_line_MHz": 16.5}, "S4": {"Vzz_1e21_V_per_m2": 23.1, "asymmetry": 0.04, "isotope": "33S", "quadrupole_coupling_size_MHz": 38.8, "highest_NQR_line_MHz": 19.4}}}, "ground_state": {"method": "r²SCAN+rVV10", "program": "our DFT code", "energy_above_hull_meV_per_atom": 0, "magnetic_order_without_4f_moments": "none"}, "notes_on_the_results": {"notes": ["In 10²¹ V/m², Vzz comes out as −9.56 (asymmetry 0.31) at Sm. That isn't given as a value, since the 4f electrons are frozen as a round shell, which leaves out their own gradient.", "By Löwdin's projections, As's p orbital along the axis of Vzz holds 0.93 electrons, and the two across it 0.91 each on average. These counts move charge from anions to cations, so they compare only between sites with like neighbours, and to about 0.03 electron. In our tests an imbalance of under 0.2 electron followed the gradient poorly."]}, "run_times": {"this_property": ["Our DFT code, r²SCAN+rVV10 single point with electric field gradients (28 atoms, 48 k-points): 29 s on 16 vCPUs (AMD EPYC).", "Our DFT code, r²SCAN+rVV10 single point (28 atoms, 48 k-points): 29 s on 16 vCPUs (AMD EPYC).", "Together these used 15 vCPU-minutes."]}}